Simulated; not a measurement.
{"formula": "BaNi6Al12", "space_group": "R-3m", "property": "optical response and colour of a metal", "method": {"name": "r²SCAN", "program": "dft", "known_error": "In our tests on 21 metals, its reflectance near 633 nm missed the measured one by 4 percentage points in the median, but by 19 to 28 in copper, TiN and AuAl₂, and in an earlier test by 38 in VN."}, "notes": ["The spectrum is that of independent particles, without local fields or spin–orbit coupling. The free electrons' damping isn't calculated, but taken as 0.1 eV. The transitions between bands are smeared by 0.1 eV, and their lifetimes, which would smooth peaks and dips, are left out.", "A reflectance is a flat surface's at normal incidence, and the colour is that of its mirror reflection in daylight. They and ε are means over polarisations. The film is free-standing and has that mean ε, and the sunlight is AM1.5G. The sphere is far smaller than the wavelength, and a value for a range is a mean over photon energy.", "The lowest plasmon is taken as the first energy at which ε₁ rises through zero with an ε₂ under 2, or under 5 if that zero is sharp. The strongest peak of energy loss can lie far higher. Over 8 eV ε₁ often grazes zero, so the plasmon can be many eV wide, and another zero could have counted. Its energy hasn't been tested against measurement."], "structure": {"cell": {"a": 11.032, "c": 8.41}, "sites": [["Ba", "3a", 0, 0, 0], ["Ni", "18h", 0.1397, 0.8603, 0.599], ["Al", "18g", 0.3762, 0, 0.5], ["Al", "18h", 0.0903, 0.9097, 0.342]], "relaxed_in": "r²SCAN", "starting_structure": "a calculated one from the Alexandria database"}, "values": {"unscreened_plasma_energy_of_free_electrons_eV": 3.36, "least_unscreened_plasma_energy_over_polarisations_eV": 3.17, "polarisation_of_plasmon_and_onset": "along c", "lowest_plasmon_eV": 14.13, "interband_onset_eV": null, "reflectance_percent": {"450 nm": 55, "550 nm": 59, "633 nm": 61, "650 nm": 61}, "permittivity_at_633_nm": {"ε1": -2.8, "ε2": 28}, "interband_ε2": {"0.5 eV": 91, "0.75 eV": 53, "1 eV": 36, "1.25 eV": 31, "1.5 eV": 29, "2 eV": 27, "3 eV": 16, "5 eV": 7.2}, "plasmonic_quality_−ε1/ε2_at_633_nm": 0.1, "colour_CIELAB": {"L*": 81, "a*": 1, "b*": 3, "C*": 3}, "sunlight_absorbed_by_an_opaque_piece_percent": 39, "daylight_through_a_10_nm_film_percent": 19, "width_of_hyperbolic_range_eV": 0.0, "absorption_of_a_small_sphere_in_water_um2_per_um3": {"400 to 700 nm": 13, "700 to 1350 nm": 4.5}, "mean_interband_ε2_from_800_to_2500_nm": 44}, "ground_state": {"method": "r²SCAN", "program": "dft", "energy_above_hull_meV_per_atom": 88, "magnetic_order": "none"}, "notes_on_the_results": {"notes": ["The free electrons' plasma energy is 3.36 eV (3.2 across c and 3.7 along c). The plasmon is given for light polarised along c, where the crystal conducts best. That polarisation's ε₁ first rises through zero at 1.13 eV, but with an ε₂ of 29 that is too damped to count as a plasmon. The lowest zero that is sharp, or has little loss, is the plasmon at 14.13 eV.", "For light polarised along c, the ε₂ of the transitions between bands is already over 1 at 0.3 eV, the lowest energy that is looked at, so no onset is given. A clear window, in which it stays under 1 just above the plasmon, is looked for only where the plasmon lies under 5 eV.", "At 633 nm, depending on the polarisation, it reflects 62% across c and 59% along c, a contrast of 3 points.", "The absorption of a small sphere of it in water has no strong, clear peak between 0.5 and 5 eV, but rises to 73 μm² per μm³ by 5 eV. The sphere's plasmon needs ε₁ near −3.5 and a small ε₂.", "From 2.16 eV to 2.71 eV, ε₁ is negative for one polarisation and positive for another, and that is the widest of several such stretches. But to count as hyperbolic it has to be larger in size than ε₂ in both, and no such range is 0.05 eV wide. Within that stretch it comes nearest at 2.32 eV, where ε is −6.8 + 21i across c and 0.90 + 19i along c."]}, "run_times": {"this_property": ["r²SCAN single point with independent-particle optics (19 atoms, 208 k-points, 203 bands, k·p interpolation between the k-points): 3.9 min on 4 vCPUs (Intel Xeon)."]}}